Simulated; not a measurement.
{"formula": "Tl2(IO3)3", "space_group": "P-1", "property": "point defect", "of": {"defect": "O vacancy", "site": ["O", "2i", 0.4145, 0.1987, 0.4112]}, "method": {"name": "r²SCAN supercell at one k-point, searched from several starting structures in PBEsol, corrected for its size, and set against HSE06's band edges", "program": "VASP 6.6.1, with our DFT code for the band edges and the permittivity, and pydefect 0.10.1 for the correction", "known_error": "Seven anion vacancies' levels were 0.6 eV from measured ones on average; formation energies were 0.5 eV off for Schottky and Frenkel pairs, nearly all in halides, and a like calculation of neutral oxygen vacancies was 0.8 eV off."}, "notes": ["In such a compound of Tl, HSE06's gap may be too wide as well as too narrow, and the levels' depths err with it. The edges' error also passes into the formation energies of charged states, and of those with a shallow or localised carrier.", "The remaining notes are on the crystal's structure and ground state.", "The gap in r²SCAN is typically 20 to 30% too narrow, by our tests."], "caution": "Some of these results are doubtful; see the notes after them.", "values": {"host_band_gap_eV": 2.96, "stable_charges": [2, 0], "further_charges_may_be_stable": true, "transition_levels": [{"charges": "+2/0", "above_valence_band_eV": 1.19, "below_conduction_band_eV": 1.77}], "formation_energy_with_fermi_level_at_valence_band_top_eV": {"+2": -0.99, "+1": 0.38, "0": 1.39}, "formation_energy_with_fermi_level_in_mid_gap_eV": 1.39, "growth_for_these_energies": {"chemical_potentials_from_elements_at_0_K_eV": {"O": -0.09}, "in_equilibrium_with": ["solid Tl(IO₃)₃ from the Materials Project", "solid Tl₆IO₁₂ from Alexandria"]}}, "structure": {"cell": {"a": 7.129, "b": 7.147, "c": 10.664, "alpha": 87.61, "beta": 72.51, "gamma": 72.22}, "sites": [["Tl", "1a", 0, 0, 0], ["Tl", "1e", 0.5, 0.5, 0], ["Tl", "2i", 0.1652, 0.0381, 0.5979], ["I", "2i", 0.034, 0.5246, 0.8108], ["I", "2i", 0.4129, 0.4474, 0.3686], ["I", "2i", 0.4463, 0.9645, 0.1926], ["O", "2i", 0.0426, 0.5487, 0.3213], ["O", "2i", 0.081, 0.2112, 0.1817], ["O", "2i", 0.1577, 0.5466, 0.0491], ["O", "2i", 0.2859, 0.1461, 0.8118], ["O", "2i", 0.3219, 0.8375, 0.326], ["O", "2i", 0.3384, 0.5608, 0.61], ["O", "2i", 0.4145, 0.1987, 0.4112], ["O", "2i", 0.4335, 0.827, 0.0536], ["O", "2i", 0.4665, 0.6195, 0.8097]], "relaxed_in": "r²SCAN", "starting_structure": "a calculated one from the Materials Project"}, "ground_state": {"method": "r²SCAN", "program": "our DFT code", "energy_above_hull_meV_per_atom": 0, "magnetic_order": "none"}, "notes_on_the_results": {"notes": ["From another starting structure this defect rearranged the whole cell, so a lower form exists, its energies are upper limits, and its levels may be wrong.", "Charges from +2 to −2 were calculated, in a supercell of 84 atoms whose images lie 11.5 Å apart. There, at one mean-value k-point, away from Γ, VASP relaxed eleven defect structures with PBEsol, and then, with r²SCAN, the best at each charge that the defect held. A relaxation stops, often at its first step in the second functional, once it is predicted to gain under 4 meV more in the first or 8 meV in the second, and that gain is counted. One that runs out of steps may have up to 50 meV left. The size correction (after Kumagai and Oba) uses a static permittivity of 11.2 to 18.8 by axis. Of three sites it is on the one that is lowest at a charge of 0, by 0.01 and 0.02 eV in PBEsol. Its other charges were started only there, and on another site its levels may differ. Of the nine sites that O has, only three were calculated.", "Aligned by the mean electrostatic potential, HSE06's valence-band top lies 0.41 eV below r²SCAN's, and its conduction-band bottom 0.30 eV above r²SCAN's, whose gap is 2.26 eV with the supercell's settings. These values leave out spin–orbit coupling, which hardly changes the ground state's gap. Unless it is said below, a deep level stays put while those edges move, so its depth changes by that edge's shift.", "The level (+2/0) takes more than one electron at once (negative U), and there the charge +1 lies 0.18 eV higher.", "At a charge of 0, its nearest I (at first 1.81 Å away) moves about 0.1 Å inwards. At a charge of +2, its nearest I (at first 1.81 Å away) moves about 0.55 Å outwards, and one I and one O have formed a bond of 2.01 Å. At a charge of −2, its nearest I (at first 1.81 Å away) moves about 0.05 Å inwards.", "By these energies the crystal can't form from I₂ and O₂ at 1000 K and 1 bar (−1.06 eV for I and −1.10 eV for O), so the growth that needs the least of those gases is taken, whether or not it is the best.", "At a charge of +2 the defect can capture an electron from the conduction-band bottom, which frees 1.59 eV. Its luminescence isn't settled, since with the atoms held the charge of +1 didn't stay on the defect, so these numbers are only for information. The atoms then move, by 11.4 amu^½ Å in mass-weighted distance, and give 1.16 eV to phonons, so the emission peaks at 0.42 eV. Of that relaxation, 0.12 eV is the correction for the cell's size, mostly for the ions' polarisation beyond it. The motion and its forces are only those within the cell. By the forces that set off that motion, the phonons' mean energy is 24 meV, and so the Huang–Rhys factor is 49. That makes the band 0.39 eV wide at half its height in the cold, and 0.60 eV at 300 K. The two states' parabolas cross 0.04 eV up, which is the classical barrier to capture without light. Any error in HSE06's gap passes into these energies. This capture is at the level (+2/+1), 1.37 eV above the valence-band top and 1.59 eV below the conduction-band bottom. That isn't among the levels above, since the state at a charge of +1 misses being stable by 0.18 eV where it comes nearest. In that state, with one unpaired electron and 63% of the atoms' spin on one I and one O, its nearest I (at first 1.81 Å away) moves about 0.1 Å outwards.", "At a charge of −2, but for the move of the conduction-band bottom to HSE06's, electrons are bound hardly more deeply than in the perfect crystal, if at all, and may lie on the host. So that charge isn't counted. Whether a charge more negative than 0 is stable isn't known, since that turns on an energy that this method can't give.", "These numbers aren't settled, and are only for information. With the Fermi level at the valence-band top, the formation energy came out at 3.77 eV at a charge of −1 and 5.81 eV at −2. Counted from the valence-band top, the runs put the level (0/−2) at 2.21 eV.", "With the Fermi level less than 0.50 eV above the valence-band top its energy is below zero, so it would form until it had pushed the Fermi level back.", "The remark that a lower form exists rests on a run at a charge of +4, beyond the charges that were calculated here. So a further charge may be stable, but that doesn't show a lower form at any of these."]}, "run_times": {"this_property": ["Our DFT code, r²SCAN single point, 2 runs (28 atoms): 10 s (24 k-points) and 15 s (90 k-points) on 16 vCPUs.", "Our DFT code, HSE06 single point with band energies (28 atoms, 24 k-points, bands at 5 k-points): 4.7 min on 32 vCPUs (Intel Xeon).", "Our DFT code, r²SCAN single point with band energies (28 atoms, 48 k-points, bands at 4 k-points): 11 s on 16 vCPUs (AMD EPYC).", "Our DFT code, r²SCAN DFPT Γ-point phonons, permittivity and Born charges with their ground state (28 atoms, 32 k-points, further k-points of its own for the field's response): 96 s on 16 vCPUs (AMD EPYC).", "pydefect, finite-size charge corrections, 14 runs: 2 to 3 s each on 4 vCPUs (AMD EPYC), summing to 33 s.", "Its runs, timed or not, include those on the perfect crystal, and any on an element, but not those behind its hull of competing phases."]}}